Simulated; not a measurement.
{"formula": "MnSO4", "space_group": "Pmn2_1", "property": "band gap and magnetic moments under pressure", "method": {"name": "r²SCAN+U (U = 1.7 eV on Mn), from cells of slightly less and more volume with the shape and atoms relaxed, at 0 K", "program": "dft", "known_error": "In our tests of r²SCAN on nine mostly stiff crystals without moments, the gap's dE/d ln V was on average 1.0 eV from the measured one and its dE/dP 7 meV per GPa, though a soft crystal's error per GPa can be many times that, and those tests say nothing of a magnet's slopes."}, "notes": ["The remaining notes are on the crystal's structure and ground state.", "In our tests on oxides of divalent Mn or Ni, the gap in r²SCAN with a U was mostly too narrow, by up to 1.8 eV.", "r²SCAN+U can choose the wrong magnetic order, or give one to a crystal that really has none."], "caution": "Some of these results are doubtful; see the notes after them.", "values": {"gap_slope_with_pressure_meV_per_GPa": 7.1, "gap_slope_with_log_volume_eV": -0.5, "least_direct_gap_slope_with_log_volume_eV": -0.75, "log_moment_slope_with_log_volume": 0.03, "hydrostatic_bulk_modulus_GPa": 71.0}, "structure": {"cell": {"a": 6.218, "b": 4.739, "c": 4.711}, "sites": [["Mn", "2a", 0, 0.099, 0], ["S", "2a", 0, 0.6669, 0.4481], ["O", "2a", 0, 0.3694, 0.3668], ["O", "2a", 0, 0.6967, 0.7582], ["O", "4b", 0.1899, 0.8155, 0.3218]], "relaxed_in": "r²SCAN+U (U = 1.7 eV on Mn)", "starting_structure": "a calculated one from the Open Quantum Materials Database"}, "ground_state": {"method": "r²SCAN+U", "program": "dft", "energy_above_hull_meV_per_atom": 11, "band_gap_eV": 4.99, "magnetic_order": "antiferromagnetic"}, "notes_on_the_results": {"notes": ["With 2% less and more volume (steps of 0.02 in ln V), and the shape and atoms relaxed, in the same magnetic order, the pressure changes by +1.49 and −1.35 GPa, which is a bulk modulus of 71.0 GPa. Each 1% of volume changes a by 0.13%, b by 0.45% and c by 0.41%.", "The r²SCAN+U gap changes by +11 meV when squeezed and by −9 meV when stretched, so dE/d ln V is −0.50 eV and dE/dP is 7.1 meV per GPa.", "The least direct gap changes by +12 meV when squeezed and by −18 meV when stretched, so its dE/d ln V is −0.75 eV and its dE/dP is 10.5 meV per GPa.", "The integral of the spin density's size, which is 0.82 μB per atom, changes by −0.05% when squeezed and by +0.05% when stretched, so d ln m/d ln V is 0.03.", "A slope of under 1 eV in the volume is within the method's error, so even its sign is unsure.", "The remaining notes are on the crystal's structure and ground state.", "The crystal lies 11 meV per atom above another structure of this formula, a measured one (COD 1538523) in space group Cmcm."]}, "run_times": {"this_property": ["r²SCAN+U relaxation in a fixed cell, 6 runs (24 atoms, 140 k-points, spin-polarised): from 21 s (5 steps) to 60 s (2 steps) on 16 vCPUs, summing to 4.2 min.", "r²SCAN+U single point with band energies, 3 runs (24 atoms, 140 k-points, bands at 52 k-points, spin-polarised): 30 to 46 s each on 16 vCPUs (Intel Xeon), summing to 1.9 min.", "Together these used 98 vCPU-minutes."]}}